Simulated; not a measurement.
{"formula": "DyRh2Zn20", "space_group": "Fd-3m", "property": "orbital make-up of the electronic states", "method": {"name": "r²SCAN, with Löwdin's projections of the states", "program": "our DFT code", "known_error": "In our tests on 61 crystals, our DFT code and VASP agreed within 0.05 eV on a centre and 1 point on a share nine times in ten, but another choice of orbitals often changes a share by 10 to 60% of itself, and typically moves a centre by 0.1 eV, or by 0.3 for an early metal's d and 0.7 for a metal's p."}, "notes": ["Our DFT code projects the states on free atoms' orbitals, made orthogonal by Löwdin's method, and our own script averages over energy, so counts and shares are approximate.", "A shell's centre is the mean energy of the middle 80% of its filled states, over all its element's atoms, and its marks are the means around their 10% and 90% points. Its count includes its share of the bonds, so a formally empty shell has one too.", "In our tests against measurement (in arXiv:1505.05245 and arXiv:2007.11150), r²SCAN put the d states of Zn and Cd 1.6 to 3.2 eV too high.", "Energies are from the Fermi level, and states are counted down to −12 eV, or −17 for Dy 5d and Zn 3d. A shell may have gaps between its marks, so its centre is a mean and needn't be a level. Weight in a distant band can pull a mark far out, and the centre too.", "Densities of states are of both spins, and are converged to about 5%, except beside narrow peaks and in dips. Those at the Fermi level are averaged over about 0.1 eV, so beside a steep edge they take in its tail.", "The d shell of Dy is wide enough to take in part of the neighbours' states, so its weight in the filled states and at the Fermi level can be too high.", "The remaining notes are on the crystal's structure and ground state.", "Dy is calculated as trivalent, with its 4f electrons held in the core, so their moment and levels are left out. Its PAW file is pslibrary's, regenerated with an added f projector that was set by agreement with VASP."], "caution": "Some of these results are doubtful; see the notes after them.", "structure": {"origin_choice": 2, "cell": {"a": 14.018}, "sites": [["Dy", "8a", 0.125, 0.125, 0.125], ["Rh", "16d", 0.5, 0.5, 0.5], ["Zn", "16c", 0, 0, 0], ["Zn", "48f", 0.4869, 0.125, 0.125], ["Zn", "96g", 0.0598, 0.0598, 0.3236]], "relaxed_in": "r²SCAN", "starting_structure": "a calculated one from the Materials Project"}, "values": {"filled_shells": {"Dy 5d": {"electrons_per_atom": 3.5, "centre_eV": -2.12, "lower_mark_eV": -6.5, "upper_mark_eV": -0.5}, "Rh 4d": {"electrons_per_atom": 8.8, "centre_eV": -2.97, "lower_mark_eV": -5.8, "upper_mark_eV": -1.7}, "Zn 3d": {"electrons_per_atom": 10.0, "centre_eV": -7.55, "lower_mark_eV": -8.2, "upper_mark_eV": -7.0}}, "states_at_the_fermi_level_per_eV_per_atom": 0.24, "mean_states_per_eV_per_atom_in_ranges_from_the_fermi_level": {"−1.5 to 0 eV": 0.32, "−0.3 to 0 eV": 0.21, "0 to 0.3 eV": 0.23, "0 to 1.5 eV": 0.24}, "shares_at_the_fermi_level_percent": {"Dy 5d": 12, "Rh 4d": 10, "Zn 3d": 2, "the rest": 76}, "states_at_the_fermi_level_per_eV_per_atom_of_its_element": {"Dy 5d": 0.65, "Rh 4d": 0.28, "Zn 3d": 0.006}}, "ground_state": {"method": "r²SCAN", "program": "our DFT code", "energy_above_hull_meV_per_atom": 1, "magnetic_order_without_4f_moments": "none"}, "notes_on_the_results": {"notes": ["Within 1.5 eV of the Fermi level the density of states, per eV and atom and averaged over about 0.1 eV, is highest (0.44) at −0.95 eV. It stays above half of that from −1.53 to −0.23 eV, which reaches beyond those 1.5 eV. Within 1.5 eV of the Fermi level it is lowest (0.15) at the upper end of that range.", "The rest of the states lies in shells that aren't named, such as most elements' outer s, or in no orbital, as between the atoms. At the Fermi level it is so large that the named shells are a poor description. Most metals' empty p shells aren't projected on, so their neighbours' counts and shares take in part of that weight."]}, "run_times": {"this_property": ["Our DFT code, r²SCAN single point with density of states (46 atoms, 5×5×5 k-mesh, 8×8×8 k-mesh for the density of states): 2.0 min on 16 vCPUs (Intel Xeon)."]}}